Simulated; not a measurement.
{"formula": "C6H9Cl3O", "space_group": "P2_1/c", "property": "Bader charges", "method": {"name": "r²SCAN+rVV10, with Bader's analysis of the density", "program": "our DFT code", "known_error": "In our tests on over 100 crystals, our DFT code's and VASP's mean charges of an element differed by 0.01 e in the median, and by about 0.3 e at most, in perchlorates, where our DFT code's match a calculation with all the electrons."}, "notes": ["Sites are numbered by element in the order of the structure's list, and are given only where an element's atoms differ by 0.05 e or more.", "A Bader charge is not an oxidation state: in a salt it's usually smaller, and in an alloy it also counts how the atoms share the space.", "Our own script averages the atoms' charges, and gives any maximum of the density on a bond between two like atoms of a non-metal or metalloid to those atoms.", "The remaining notes are on the crystal's structure and ground state.", "In a crystal of molecules, the gap in r²SCAN+rVV10 was typically 35 to 45% narrower than by G₀W₀ in our tests."], "caution": "The crystal's structure or ground state is in some doubt; see the notes after the results.", "values": {"mean_charges_e": {"C": 0.22, "H": 0.05, "O": -1.23, "Cl": -0.19}, "charges_of_unlike_sites_e": {"C1": 1.04, "C2": -0.04, "C3": -0.05, "C4": 0.35, "C5": 0.01, "C6": 0.02, "H1": 0.05, "H2": 0.03, "H3": 0.23, "H4": 0.03, "H5": 0.04, "H6": 0.05, "H7": 0.03, "H8": 0.01, "H9": 0.01}, "mean_basin_volumes_Å3": {"C": 8.2, "H": 6.8, "O": 18.0, "Cl": 28.8}}, "structure": {"cell": {"a": 9.745, "b": 9.215, "c": 12.07, "beta": 127.33}, "sites": [["C", "4e", 0.1279, 0.1722, 0.3944], ["C", "4e", 0.1931, 0.1866, 0.9749], ["C", "4e", 0.2077, 0.1527, 0.3198], ["C", "4e", 0.2315, 0.679, 0.0565], ["C", "4e", 0.2819, 0.1982, 0.8276], ["C", "4e", 0.3383, 0.1387, 0.9685], ["H", "4e", 0.0846, 0.1101, 0.9178], ["H", "4e", 0.1151, 0.1065, 0.2161], ["H", "4e", 0.1106, 0.629, 0.0224], ["H", "4e", 0.1818, 0.1282, 0.7434], ["H", "4e", 0.2274, 0.1992, 0.0788], ["H", "4e", 0.3124, 0.0733, 0.3812], ["H", "4e", 0.358, 0.0217, 0.9778], ["H", "4e", 0.3882, 0.2035, 0.8206], ["H", "4e", 0.4595, 0.1898, 0.0529], ["O", "4e", 0.0277, 0.0892, 0.3899], ["Cl", "4e", 0.2239, 0.723, 0.9105], ["Cl", "4e", 0.2586, 0.6609, 0.6504], ["Cl", "4e", 0.3997, 0.5542, 0.1662]], "relaxed_in": "r²SCAN+rVV10", "starting_structure": "a measured one from the Crystallography Open Database"}, "ground_state": {"method": "r²SCAN+rVV10", "program": "our DFT code", "energy_above_hull_meV_per_atom": 181, "magnetic_order": "none"}, "notes_on_the_results": {"notes": ["The remaining notes are on the crystal's structure and ground state.", "The crystal's relaxation moved far from the starting structure.", "Its volume ends 8% smaller than in the measured structure from which it began. The calculation leaves out thermal and zero-point expansion."]}, "run_times": {"this_property": ["Our DFT code, r²SCAN+rVV10 single point with Bader charges (76 atoms, 40 k-points): 55 s on 16 vCPUs (Intel Xeon)."]}}